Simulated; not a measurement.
{"formula": "C10H10Cl2N2S2Zn", "space_group": "C2/c", "property": "refractive index and optical absorption", "method": {"name": "r²SCAN+rVV10 by independent particles, moved to HSE06's gap, without excitons, local fields, phonons or spin–orbit coupling", "program": "dft", "known_error": "In our tests on three crystals of molecules or rare-gas atoms the refractive index was 6 to 9% too high, partly because their relaxed cells are denser than the measured ones."}, "notes": ["Local fields, which are strong in a molecule or a molecular ion, would lower the index most along its bonds, and can halve the birefringence.", "The onsets rest on HSE06's gap, which is too narrow in such crystals, and leave out excitons, which lower a real edge and so take back much of that error, or reverse it. In our two tests, that gap lay 0.3 and 0.4 eV above the measured edge of absorption.", "Coordinates of k are in the reciprocal axes of the conventional cell.", "The remaining notes are on the crystal's structure and ground state.", "In a crystal of molecules, the gap in r²SCAN+rVV10 was typically 35 to 45% narrower than by G₀W₀ in our tests."], "values": {"refractive_index_at_long_wavelengths": 1.89, "electronic_permittivity": 3.57, "refractive_index_at_589_nm": 1.97, "refractive_index_at_589_nm_by_polarisation": {"at 46° from c": 1.68, "along b": 2.0, "at 25° from a": 2.2}, "birefringence_at_long_wavelengths": 0.418, "birefringence_at_589_nm": 0.516, "abbe_number": 12, "onset_of_direct_absorption_at_1_per_μm_eV": 3.33, "onset_above_band_gap_eV": 0.03, "onset_of_direct_absorption_at_10_per_μm_eV": 3.34, "direct_absorption_at_589_nm_per_μm": 0, "efficiency_of_an_ideal_solar_cell_0.5_μm_thick_by_direct_absorption_percent": 2.1}, "structure": {"cell": {"a": 9.179, "b": 11.3, "c": 13.427, "beta": 111}, "sites": [["N", "8f", 0.1231, 0.1949, 0.3775], ["H", "8f", 0.0397, 0.1877, 0.049], ["H", "8f", 0.0603, 0.4092, 0.0442], ["H", "8f", 0.1134, 0.4704, 0.8863], ["H", "8f", 0.1256, 0.1036, 0.3764], ["H", "8f", 0.216, 0.0701, 0.6928], ["Zn", "4e", 0, 0.8015, 0.25], ["C", "8f", 0.0203, 0.368, 0.4243], ["C", "8f", 0.0272, 0.2469, 0.4204], ["C", "8f", 0.1159, 0.4338, 0.3841], ["C", "8f", 0.2125, 0.3785, 0.3399], ["C", "8f", 0.2164, 0.2548, 0.3355], ["S", "8f", 0.1753, 0.3289, 0.7192], ["Cl", "8f", 0.116, 0.0835, 0.8965]], "relaxed_in": "r²SCAN+rVV10", "starting_structure": "a measured one from the Crystallography Open Database"}, "ground_state": {"method": "r²SCAN+rVV10", "program": "dft", "energy_above_hull_meV_per_atom": 202, "magnetic_order": "none"}, "notes_on_the_results": {"notes": ["Every transition is moved up by 0.70 eV, which makes the least direct gap 3.33 eV, as in HSE06. The band gap in HSE06 is 3.29 eV, and without phonons nothing is absorbed between the two.", "The transition across r²SCAN+rVV10's least direct gap, at a point near k = (0.58, 0, −0.58), is weak: its Kane energy 2|p|²/m is 0.73 eV, as a mean over polarisations. The first transition at that point whose mean Kane energy is 1 eV or more lies 1.33 eV higher. But absorption is strong just above that gap, so the transition across the least direct gap doesn't describe the edge.", "Some polarisation reaches 1 per μm at 3.33 eV, and at 3.75 eV all of them do, a spread of 0.42 eV. The first polarisation lies at 15° from a and the last at 48° from c, 78° apart.", "Up to 10 eV, the mean ε₂, smoothed by 0.1 eV, has peaks of 2.0 at 3.5 eV, 3.7 at 4.6 eV and 3.1 at 6.6 eV.", "The remaining notes are on the crystal's structure and ground state.", "Its volume ends 6% smaller than in the measured structure from which it began. The calculation leaves out thermal and zero-point expansion."]}, "run_times": {"this_property": ["HSE06 single point with band energies (54 atoms, 18 k-points, bands at 6 k-points): 33 s on 32 vCPUs (AMD EPYC).", "r²SCAN+rVV10 single point with independent-particle optics (54 atoms, 30 k-points, 244 bands, k·p interpolation between the k-points): 40 s on 16 vCPUs (AMD EPYC).", "r²SCAN+rVV10 single point with independent-particle optics (54 atoms, 30 k-points, 1 k-point for the optics, 80 empty bands): 24 s on 16 vCPUs (AMD EPYC).", "Together these used 35 vCPU-minutes."]}}